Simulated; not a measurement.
{"material": "amorphous SiO₂/largely crystalline HfO₂ with an oxide layer of Ta, at 10.9×10¹⁴ cations/cm²", "family": "thinner and thicker dipole layers between amorphous silica and largely crystalline hafnia", "design": {"dopant": "Ta", "codopant": null, "share": 50, "cations": 12}, "added_cations_1e14_per_cm2": {"Ta": 10.88}, "method": "Learned potentials made this structure. NEP89 quenched the two films, and PET-MAD relaxed them, and then, with every mass set to 25 u, melted the middle of the stack at 5000 K, held it at 3200 K for 4.5 ps, cooled it to 1400 K in 9 ps and then to 100 K, and relaxed it. r²SCAN at 500 eV (PAW, Γ point, dipole correction) then relaxed it for up to 12 steps, towards 0.12 eV/Å. Atoms tagged 0 stayed where the potentials put them, and those tagged 2 moved as one body. The undoped stacks' and crystalline oxides' values were calculated beforehand in the DFT code, with the same PAW files. A threshold shift is the vacuum step of a blank, which is the same stack with a layer of HfO₂, less this stack's. The blank's layer has as many cations as this one. What HSE06 adds to the blank is taken from a blank with eight. No cell was tested for whether bonds still join the silica to the hafnia.", "check_against_measurements": "At this dose the method failed its check. With La, Al and Y, mean shifts from the blank were 0.37 V off, where predicting no shift gives 0.29, though the three came out in the measured order. From the stack with no layer, which wasn't the check's zero, they were 0.20 V off. The measured values were interpolated or scaled from other doses, and the other elements and quantities are unchecked at this one. Measured with Ta alone, in other stacks: about +0.1 V from a cap of unknown dose (Sato et al., VLSI Symposium 2008).", "limits": "There is no silicon channel, gate metal or fixed charge, and the layer was put at the interface by hand. The potentials have no explicit long-range electrostatics. PET-MAD's energies favour large dipoles more than r²SCAN's do, so it probably exaggerates differences between layers. The slab's free faces can set its gap. The melt's height is fixed by an assumed volume for each oxide, which the added thickness mostly repeats.", "note": "This is one small glass. Its step scatters from glass to glass by 0.6 to 1.2 V, depending on the layer, so only the mean of many is a prediction. A state's shares are as the DFT code divides it among the atoms, and another division would give other shares.", "zero_of_the_shifts": "The blank only adds HfO₂ to HfO₂, which should shift nothing, yet its vacuum step lies 0.41 ± 0.05 V from that of the stack with no layer, for an unknown cause. So the zero of these shifts is unsure by about that much, and those from the blank were mostly more negative than the measured ones. This layer's mean shift is negative from the blank and positive from the stack with no layer, so the calculation doesn't show which way it moves a threshold.", "threshold_shift_of_all_cells_V": {"mean": -0.365, "standard_error": 0.061, "cells": 128, "mean_from_the_stack_with_no_layer": 0.045}, "r2SCAN": {"vacuum_step_hafnia_less_silica_eV": -2.374, "slab_gap_eV": 3.64, "highest_filled_state_shares": {"O": 0.97, "Si": 0.01, "Hf": 0.01, "Ta": 0.01}, "lowest_empty_state_shares": {"O": 0.35, "Si": 0.0, "Hf": 0.07, "Ta": 0.58}, "threshold_shift_V": 1.277, "largest_force_left_eV_per_angstrom": 0.099, "dopants": {"Ta": {"effective_coordination_number": 4.9, "oxygen_bond_angstrom": 1.927, "share_of_its_oxygens_on_Si": 0.16, "share_of_its_oxygens_on_Hf": 0.55}}, "Si_O_Si_bridges": 43, "oxygens_on_one_Si": 10, "O_O_bonds": 0}, "structure_from_the_learned_potentials": {"cell_angstrom": [10.5, 10.5, 32.0], "elements": "O O Si O Si Si Si O O O O Si O O O O O O O Si O Si O Si O Si Si O O Si O Si O O O O O Si O O Si O Si Si O O Si O O O O Si Si O O O Si O Si O O O O O O O O Si O Si Si O O O O O Hf O O Hf Hf Hf O O Hf O O O O O Hf O O Hf Hf Hf Hf O O O O O Hf O Hf O O O Hf O O O O O O O Hf Hf Hf Hf Hf O Hf Hf O O O O O O Hf O O Hf O O O Hf O O Hf O O O O O O O Ta O Ta O Ta O O O O Ta O O O O O O Ta O O Ta O O O O O Ta Ta Ta O O O O Ta Ta O Ta O O", "tags": "101011100100100101101010100100100100001110111010000001001110011101100010112121111111211222211212121111211221211222221111112121111111211112211111111111111111111111111111111111111111111111", "positions_angstrom": [[3.232, 1.432, 10.135], [4.858, 1.587, 7.746], [5.036, 6.924, 9.61], [4.294, 5.002, 6.824], [2.833, 2.434, 11.389], [5.613, 3.495, 11.795], [3.466, 0.096, 13.303], [9.667, 4.363, 6.228], [8.791, 8.791, 8.372], [6.952, 3.688, 16.357], [9.619, 6.216, 7.892], [8.195, 3.984, 6.849], [4.282, 6.24, 10.862], [8.882, 0.385, 5.277], [7.023, 5.058, 6.493], [9.325, 3.217, 10.822], [2.601, 3.229, 6.012], [6.638, 3.391, 10.522], [8.698, 5.522, 15.513], [2.325, 1.642, 6.113], [0.944, 0.775, 14.759], [7.65, 1.052, 6.123], [1.364, 8.586, 15.47], [9.894, 7.629, 8.628], [4.937, 10.25, 12.713], [5.708, 5.776, 7.081], [1.197, 8.036, 6.352], [8.227, 1.143, 12.484], [0.794, 8.129, 7.95], [0.125, 5.529, 6.798], [6.121, 7.974, 10.204], [8.999, 10.402, 8.377], [2.305, 1.253, 7.716], [8.13, 7.217, 12.049], [0.942, 1.291, 5.37], [7.701, 0.554, 7.675], [5.988, 5.991, 8.668], [3.509, 1.893, 8.623], [10.124, 9.868, 12.255], [10.342, 5.442, 11.765], [4.752, 6.152, 12.435], [0.524, 9.231, 5.5], [6.785, 8.064, 11.683], [2.547, 5.269, 14.573], [2.892, 6.002, 15.967], [8.339, 3.732, 8.446], [10.452, 3.801, 11.85], [3.242, 3.494, 8.632], [4.696, 9.592, 7.189], [5.389, 7.23, 6.419], [7.774, 2.646, 6.07], [4.857, 0.524, 6.488], [4.173, 8.086, 7.096], [8.191, 5.498, 10.278], [3.883, 7.493, 8.59], [3.593, 0.827, 5.504], [8.094, 3.914, 10.023], [0.95, 5.516, 14.38], [9.205, 6.398, 11.145], [1.544, 5.079, 7.458], [6.196, 0.616, 5.589], [2.848, 1.467, 12.663], [5.811, 4.914, 12.567], [10.002, 7.456, 10.216], [0.556, 6.672, 5.731], [9.087, 0.316, 9.957], [3.483, 5.932, 13.402], [10.387, 0.167, 5.857], [2.803, 8.039, 6.236], [2.924, 4.26, 7.227], [8.832, 10.47, 11.529], [10.269, 0.291, 7.467], [1.296, 1.587, 17.194], [4.404, 10.065, 19.775], [6.159, 4.463, 24.899], [5.089, 9.767, 23.359], [1.884, 6.209, 25.876], [5.107, 6.232, 23.459], [6.608, 9.002, 18.356], [1.382, 5.863, 22.393], [2.617, 1.938, 15.609], [8.521, 0.794, 21.728], [7.479, 4.443, 20.599], [8.571, 7.924, 23.956], [9.569, 0.961, 25.654], [8.542, 7.818, 20.021], [9.901, 6.015, 21.92], [6.157, 0.963, 24.907], [8.355, 2.71, 26.001], [3.214, 7.961, 25.838], [7.047, 6.215, 24.281], [9.802, 7.849, 14.017], [10.061, 3.482, 13.376], [1.884, 9.707, 25.88], [4.151, 7.939, 24.042], [7.048, 2.712, 24.282], [9.32, 3.991, 21.625], [8.353, 6.205, 25.996], [6.323, 0.928, 21.194], [4.152, 2.93, 20.398], [9.786, 2.135, 21.136], [2.888, 0.889, 22.249], [9.571, 4.461, 25.641], [9.454, 2.699, 15.784], [10.036, 0.94, 16.326], [3.21, 0.959, 25.827], [0.132, 2.703, 24.938], [1.991, 6.438, 20.612], [7.047, 9.713, 24.284], [8.591, 4.478, 23.851], [2.647, 6.296, 24.023], [8.353, 9.707, 26.007], [0.132, 6.208, 24.94], [0.131, 9.707, 24.949], [6.157, 7.963, 24.908], [0.844, 4.456, 26.714], [4.147, 4.469, 23.985], [4.06, 1.044, 24.004], [5.465, 9.592, 21.316], [4.352, 3.863, 18.37], [2.482, 7.728, 16.786], [7.128, 9.376, 14.232], [9.569, 7.961, 25.65], [9.236, 7.934, 22.045], [3.212, 4.463, 25.826], [1.594, 9.552, 20.209], [1.747, 1.826, 19.902], [0.8, 7.869, 22.665], [0.832, 3.9, 22.224], [10.069, 9.923, 22.038], [1.568, 9.63, 22.151], [2.675, 9.638, 24.03], [0.844, 0.961, 26.723], [6.084, 2.833, 20.772], [3.628, 8.188, 21.903], [6.644, 1.345, 15.052], [3.676, 7.601, 18.799], [1.883, 2.708, 25.874], [0.843, 7.955, 26.721], [8.502, 0.866, 23.898], [2.45, 2.762, 21.534], [5.133, 2.738, 23.219], [7.616, 2.711, 22.315], [2.753, 2.74, 24.019], [5.328, 0.583, 17.233], [3.712, 0.518, 14.855], [2.578, 4.589, 18.907], [1.006, 7.008, 18.05], [10.072, 4.381, 15.105], [3.232, 4.673, 22.156], [4.756, 9.487, 17.938], [5.849, 2.242, 12.745], [7.033, 6.277, 20.264], [7.363, 9.608, 11.664], [5.162, 5.339, 17.304], [9.392, 9.996, 15.11], [2.294, 9.487, 13.123], [1.486, 0.318, 18.804], [5.628, 7.51, 12.695], [6.772, 7.057, 15.541], [5.182, 5.418, 20.079], [0.486, 4.454, 16.858], [4.041, 3.508, 11.386], [7.46, 6.564, 22.146], [8.45, 9.213, 18.611], [1.402, 3.214, 11.372], [7.527, 6.065, 18.388], [6.677, 1.86, 16.862], [6.173, 2.752, 18.745], [2.66, 3.646, 14.63], [3.927, 2.669, 16.944], [10.107, 4.628, 19.727], [2.743, 9.898, 17.738], [0.545, 9.468, 13.986], [8.332, 8.227, 15.087], [6.595, 0.562, 13.331], [7.428, 9.386, 22.269], [5.736, 7.734, 20.558], [10.295, 10.192, 18.137], [8.128, 0.806, 17.336], [3.828, 6.823, 20.41], [0.86, 5.215, 18.498], [8.798, 8.297, 16.935], [6.9, 5.578, 16.676], [4.379, 8.408, 16.485], [8.369, 0.04, 19.887]]}, "structure_after_r2SCAN": {"cell_angstrom": [10.5, 10.5, 32.0], "elements": "O O Si O Si Si Si O O O O Si O O O O O O O Si O Si O Si O Si Si O O Si O Si O O O O O Si O O Si O Si Si O O Si O O O O Si Si O O O Si O Si O O O O O O O O Si O Si Si O O O O O Hf O O Hf Hf Hf O O Hf O O O O O Hf O O Hf Hf Hf Hf O O O O O Hf O Hf O O O Hf O O O O O O O Hf Hf Hf Hf Hf O Hf Hf O O O O O O Hf O O Hf O O O Hf O O Hf O O O O O O O Ta O Ta O Ta O O O O Ta O O O O O O Ta O O Ta O O O O O Ta Ta Ta O O O O Ta Ta O Ta O O", "tags": "101011100100100101101010100100100100001110111010000001001110011101100010112121111111211222211212121111211221211222221111112121111111211112211111111111111111111111111111111111111111111111", "positions_angstrom": [[3.284, 1.464, 10.154], [4.858, 1.587, 7.746], [5.088, 6.976, 9.602], [4.294, 5.002, 6.824], [3.003, 2.499, 11.403], [5.801, 3.547, 11.845], [3.761, 0.187, 13.258], [9.667, 4.363, 6.228], [8.791, 8.791, 8.372], [7.37, 3.762, 16.451], [9.619, 6.216, 7.892], [8.195, 3.984, 6.849], [4.37, 6.327, 10.892], [8.882, 0.385, 5.277], [7.023, 5.058, 6.493], [9.53, 3.264, 10.788], [2.601, 3.229, 6.012], [6.832, 3.34, 10.602], [9.048, 5.51, 15.515], [2.325, 1.642, 6.113], [1.368, 0.828, 14.816], [7.65, 1.052, 6.123], [1.728, 8.674, 15.463], [9.894, 7.629, 8.628], [5.208, 10.374, 12.586], [5.708, 5.776, 7.081], [1.197, 8.036, 6.352], [8.395, 1.21, 12.433], [0.794, 8.129, 7.95], [0.125, 5.529, 6.798], [6.222, 8.004, 10.194], [8.999, 10.402, 8.377], [2.305, 1.253, 7.716], [8.24, 7.232, 12.084], [0.942, 1.291, 5.37], [7.701, 0.554, 7.675], [5.988, 5.991, 8.668], [3.509, 1.893, 8.623], [10.351, 9.999, 12.273], [10.446, 5.483, 11.81], [4.928, 6.238, 12.426], [0.524, 9.231, 5.5], [6.922, 8.114, 11.663], [2.843, 5.328, 14.635], [3.224, 6.104, 15.996], [8.339, 3.732, 8.446], [10.615, 3.849, 11.863], [3.242, 3.494, 8.632], [4.696, 9.592, 7.189], [5.389, 7.23, 6.419], [7.774, 2.646, 6.07], [4.857, 0.524, 6.488], [4.173, 8.086, 7.096], [8.295, 5.498, 10.306], [3.883, 7.493, 8.59], [3.593, 0.827, 5.504], [8.236, 3.915, 10.035], [1.252, 5.525, 14.398], [9.3, 6.413, 11.169], [1.544, 5.079, 7.458], [6.196, 0.616, 5.589], [3.091, 1.57, 12.708], [6.0, 5.014, 12.515], [10.056, 7.477, 10.216], [0.556, 6.672, 5.731], [9.2, 0.331, 9.942], [3.711, 5.988, 13.434], [10.387, 0.167, 5.857], [2.803, 8.039, 6.236], [2.924, 4.26, 7.227], [9.019, 10.5, 11.522], [10.269, 0.291, 7.467], [1.783, 1.652, 17.238], [4.94, 10.137, 19.842], [6.795, 4.545, 24.942], [5.719, 9.849, 23.392], [2.52, 6.292, 25.919], [5.731, 6.312, 23.511], [7.095, 9.066, 18.49], [2.003, 5.942, 22.441], [3.088, 1.982, 15.656], [9.154, 0.887, 21.769], [8.057, 4.53, 20.636], [9.218, 8.009, 23.997], [10.206, 1.043, 25.697], [9.101, 7.877, 20.052], [10.529, 6.097, 21.961], [6.794, 1.045, 24.949], [8.992, 2.793, 26.043], [3.85, 8.043, 25.88], [7.683, 6.298, 24.324], [10.111, 7.953, 14.001], [10.258, 3.49, 13.399], [2.521, 9.789, 25.922], [4.781, 8.023, 24.084], [7.684, 2.794, 24.324], [9.925, 4.09, 21.645], [8.99, 6.287, 26.039], [6.94, 1.032, 21.24], [4.733, 3.037, 20.452], [10.403, 2.229, 21.148], [3.509, 0.968, 22.288], [10.207, 4.544, 25.684], [9.814, 2.706, 15.917], [10.504, 0.971, 16.391], [3.846, 1.041, 25.87], [0.769, 2.785, 24.98], [2.632, 6.433, 20.64], [7.684, 9.795, 24.327], [9.231, 4.561, 23.899], [3.276, 6.379, 24.075], [8.989, 9.789, 26.05], [0.768, 6.291, 24.983], [0.768, 9.789, 24.992], [6.793, 8.045, 24.951], [1.481, 4.538, 26.757], [4.779, 4.546, 24.036], [4.686, 1.118, 24.048], [6.081, 9.714, 21.331], [4.876, 3.879, 18.383], [2.894, 7.864, 16.773], [7.418, 9.508, 14.266], [10.206, 8.043, 25.692], [9.85, 8.015, 22.076], [3.848, 4.545, 25.869], [2.141, 9.605, 20.239], [2.349, 1.88, 19.945], [1.427, 7.942, 22.698], [1.432, 3.981, 22.26], [10.694, 10.007, 22.092], [2.2, 9.696, 22.182], [3.306, 9.73, 24.084], [1.48, 1.043, 26.766], [6.668, 2.932, 20.807], [4.186, 8.289, 21.966], [7.063, 1.438, 15.088], [4.262, 7.709, 18.857], [2.519, 2.79, 25.917], [1.479, 8.038, 26.764], [9.139, 0.955, 23.944], [3.04, 2.834, 21.571], [5.761, 2.816, 23.277], [8.241, 2.804, 22.361], [3.374, 2.807, 24.073], [5.852, 0.614, 17.293], [4.14, 0.561, 14.801], [3.055, 4.523, 18.855], [1.542, 7.086, 18.117], [10.404, 4.37, 15.132], [3.841, 4.727, 22.239], [5.251, 9.521, 17.989], [6.046, 2.39, 12.922], [7.618, 6.367, 20.305], [7.58, 9.62, 11.67], [5.582, 5.432, 17.355], [9.763, 10.122, 15.099], [2.598, 9.57, 13.086], [2.001, 0.39, 18.859], [5.772, 7.609, 12.704], [7.192, 7.143, 15.58], [5.755, 5.527, 20.112], [0.873, 4.523, 16.874], [4.252, 3.522, 11.373], [8.08, 6.628, 22.213], [8.954, 9.306, 18.634], [1.59, 3.304, 11.427], [8.006, 6.145, 18.408], [7.183, 1.901, 16.882], [6.704, 2.791, 18.802], [3.0, 3.711, 14.744], [4.48, 2.692, 16.931], [10.655, 4.729, 19.752], [3.247, 9.985, 17.778], [0.863, 9.556, 13.968], [8.657, 8.377, 15.086], [6.817, 0.673, 13.347], [8.056, 9.473, 22.326], [6.34, 7.814, 20.693], [10.815, 10.236, 18.184], [8.592, 0.767, 17.4], [4.434, 6.943, 20.466], [1.382, 5.267, 18.481], [9.204, 8.426, 16.927], [7.324, 5.657, 16.719], [4.825, 8.482, 16.517], [8.951, 0.089, 19.958]]}, "run_times": ["melt and quench of 2 cells with the learned potential PET-MAD, 64 runs (186 atoms): 2,757 to 5,511 s each on 4 vCPUs (AMD EPYC, Intel Xeon).", "r²SCAN relaxation, 128 runs (186 atoms): 140 to 1,916 s each on 16 vCPUs (AMD EPYC, Intel Xeon).", "HSE06 single point, 4 runs (186 atoms): 699 to 1,373 s each on 16 vCPUs (AMD EPYC, Intel Xeon)."]}